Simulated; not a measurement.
{"formula": "Ba2LaTaO6", "space_group": "C2/m", "property": "point defect", "of": {"defect": "Ba on La's site"}, "method": {"name": "r²SCAN supercell at one k-point, searched from several starting structures in PBEsol, relaxed in VASP, given its energies by single points in our DFT code, corrected for its size, and set against HSE06's band edges", "program": "VASP 6.6.1 for the supercells' structures, with our DFT code for their energies, our DFT code for the band edges and the permittivity, and pydefect 0.10.1 for the correction", "known_error": "This sort of defect wasn't checked systematically, but donors' levels deeper than 0.1 eV were 0.4 eV from measured ones on average, and anion vacancies' 0.6 eV, and localised holes were up to 0.8 eV too deep; formation energies were 0.5 eV off for Schottky and Frenkel pairs, nearly all in halides, and a like calculation of neutral oxygen vacancies was 0.8 eV off. All those tests but the oxygen vacancies' had VASP's energies for the supercells, and not our DFT code's. The cells weren't relaxed again in our DFT code, which would usually change the energies only slightly. A capture's relaxation and emission peak are more sensitive to that."}, "notes": ["Charges from +1 to −1 were calculated, in a supercell of 60 atoms whose images lie 10.5 Å apart. There, at one mean-value k-point, away from Γ, VASP relaxed ten defect structures with PBEsol, and then, with r²SCAN, the best at each charge that the defect held. A relaxation stops, often at its first step in the second functional, once it is predicted to gain under 4 meV more in the first or 8 meV in the second, and that gain is counted. One that runs out of steps may have up to 50 meV left. The size correction (after Kumagai and Oba) uses a static permittivity of 30 to 48 by axis.", "The remaining notes are on the crystal's structure and ground state.", "In a wide-gap oxide of Ti, V, Nb, Ta, Mo or W, the gap in r²SCAN is typically 0 to 15% below the measured edge of absorption, by our tests."], "caution": "Some of these results are doubtful; see the notes after them.", "values": {"host_band_gap_eV": 5.1, "stable_charges": [1, 0, -1], "transition_levels": [{"charges": "+1/0", "above_valence_band_eV": null, "below_conduction_band_eV": null}, {"charges": "0/-1", "above_valence_band_eV": 0.97, "below_conduction_band_eV": 4.12, "kind": "hole localised at the defect"}], "formation_energy_with_fermi_level_at_valence_band_top_eV": {"+1": null, "0": 1.21, "-1": 2.19}, "formation_energy_with_fermi_level_in_mid_gap_eV": -0.36, "growth_for_these_energies": {"favours_the_defect": "most", "chemical_potentials_from_elements_at_0_K_eV": {"Ba": -4.42, "La": -7.87}, "in_equilibrium_with": ["O₂ gas at 1000 K and 1 bar", "solid Ba₄Ta₂O₉ from the Materials Project", "solid BaO from the Materials Project"]}, "opposite_growth": {"chemical_potentials_from_elements_at_0_K_eV": {"Ba": -1.03, "La": -1.71}, "in_equilibrium_with": ["elemental Ta", "solid La₂O₃ from the Materials Project", "solid La₃TaO₇ from the Materials Project"], "adds_to_formation_energy_eV": 2.77}, "unpaired_electrons": {"+1": null, "0": 1, "-1": 0}, "capture_of_a_carrier": {"charge_before": 0, "captures": "electron", "zero_phonon_line_eV": 4.12, "relaxation_energy_eV": 1.41, "mean_phonon_energy_meV": 50, "huang_rhys_factor": null, "classical_barrier_to_nonradiative_capture_eV": 1.3, "emission_peak_if_radiative_eV": 2.71, "emission_width_at_300_K_eV": 0.72}}, "structure": {"cell": {"a": 10.533, "b": 6.094, "c": 6.169, "beta": 125.14}, "sites": [["Ba", "4i", 0.2479, 0, 0.7412], ["La", "2a", 0, 0, 0], ["Ta", "2d", 0, 0.5, 0.5], ["O", "4i", 0.2738, 0, 0.2023], ["O", "8j", 0.0394, 0.269, 0.3145]], "relaxed_in": "r²SCAN", "starting_structure": "a calculated one from the Materials Project"}, "ground_state": {"method": "r²SCAN", "program": "our DFT code", "energy_above_hull_meV_per_atom": 0, "magnetic_order": "none"}, "notes_on_the_results": {"notes": ["Aligned by the mean electrostatic potential, HSE06's valence-band top lies 0.72 eV below r²SCAN's, and its conduction-band bottom 0.24 eV above r²SCAN's, whose gap is 4.14 eV with the supercell's settings. These values leave out spin–orbit coupling, which hardly changes the ground state's gap. Unless it is said below, a deep level stays put while those edges move, so its depth changes by that edge's shift.", "The formation energies and levels are from single points in our DFT code with r²SCAN, at the same k-point, on the structures that VASP relaxed: the perfect cell's and the defect's at charges of +1 and −1, and also as the trapped hole distorts it. The elements' energies are our DFT code's too, as the chemical potentials are. The structures, the spins, the orbitals that decide which states count and the relaxation that follows a capture are VASP's. So are r²SCAN's own gap and band edges above, and the energy by which the perfect crystal traps a carrier, which therefore compares only roughly with the energies here.", "At the level (0/−1) the hole is localised on a pair of O that were 2.75 Å apart. Its energy is taken from the orbital that it empties, in the distorted cell with that orbital filled, since r²SCAN would spread it out, and moves with the valence-band top from r²SCAN to HSE06.", "At a charge of −1, it has 6 O at 2.53 Å, where La had 6 O at 2.39 Å. At a charge of +1, it has 6 O at 2.51 to 2.64 Å, where La had 6 O at 2.39 Å, and lies 0.3 Å off the site, and one O atom has moved 1.2 Å off its site, and two O have formed a bond of 1.50 Å. At a charge of 0 the defect has the localised hole. It is shared by two O, which close from 2.75 to 2.30 Å and hold 46% and 40% of its orbital.", "At a charge of 0 the defect can capture an electron from the conduction-band bottom, which frees 4.12 eV. The atoms then move, by 6.6 amu^½ Å in mass-weighted distance, and give 1.41 eV to phonons, so the emission peaks at 2.71 eV. Of that relaxation, 0.36 eV is the correction for the cell's size, mostly for the ions' polarisation beyond it. The motion and its forces are only those within the cell. By the forces that set off that motion, the phonons' mean energy is 50 meV, and so the Huang–Rhys factor is 28. That makes the band 0.63 eV wide at half its height in the cold, and 0.72 eV at 300 K. The two states' parabolas cross 1.3 eV up, which is the classical barrier to capture without light. Any error in HSE06's gap passes into these energies. Stiff modes rule the phonons' mean energy, and far softer ones the atoms' motion, so that Huang–Rhys factor can't be trusted. In our tests in GaN, this method's emission peaks were 0.15 to 0.9 eV too low.", "By this method a hole also traps itself in the perfect crystal, by 0.68 eV, so no more than the rest of its depth binds it to the defect.", "O₂ is taken as no richer than at 1000 K and 1 bar, and all else is at 0 K. With the Fermi level less than 2.91 eV below the conduction-band bottom its energy is below zero, so it would form until it had pushed the Fermi level back.", "By this method, the last hole at a charge of +1 is bound hardly more deeply, if at all, than one that traps itself in the perfect crystal, which gains 0.68 eV with its self-interaction avoided. So it may belong or pass to the host, and that charge may not be stable. The charge 0 is stable by only 0.04 eV, which is within this method's error, so it may not be stable at all. This Ba has no valence electron left to give once the defect's charge is −1, so at +1 the further holes are on the host's atoms. Only the nearest neighbours are listed, so longer bonds may be left out. In such a compound of Ta, HSE06's gap may be too wide as well as too narrow, and the levels' depths err with it. The edges' error also passes into the formation energies of charged states, and of those with a shallow or localised carrier.", "With two or more holes, this defect may have a lower structure than the search found, since two O atoms can then bond, and not every pair was tried. So the values that this is likeliest to change aren't given, and the others are for the structures that were found.", "At one or more charges, the potentials at the distant atoms, on which the correction for the supercell's size is aligned, disagree among themselves. So that correction is unusually uncertain there, and the values that it's likeliest to spoil aren't given."]}, "run_times": {"this_property": ["Our DFT code, r²SCAN single point (10 atoms, 60 k-points): 7 s on 4 vCPUs (AMD EPYC).", "Our DFT code, HSE06 single point with band energies (10 atoms, 3×3×3 k-mesh, bands at 8 k-points): 31 s on 16 vCPUs (AMD EPYC).", "Our DFT code, r²SCAN single point with band energies (10 atoms, 5×5×5 k-mesh, bands at 4 k-points): 15 s on 4 vCPUs (Intel Xeon).", "Our DFT code, r²SCAN DFPT Γ-point phonons, permittivity and Born charges with their ground state (10 atoms, 60 k-points, further k-points of its own for the field's response): 18 s on 16 vCPUs (AMD EPYC).", "pydefect, finite-size charge corrections, 13 runs: 2 to 4 s each on 4 vCPUs (Intel Xeon), summing to 29 s.", "Our DFT code, r²SCAN single point, 4 runs (60 atoms, 1 k-point): from 26 s (charged cell) to 47 s on 4 vCPUs (Intel Xeon), summing to 2.2 min.", "Our DFT code, r²SCAN single point with band energies (10 atoms, 5×5×5 k-mesh, bands at 16 k-points): 26 s on 4 vCPUs (Intel Xeon).", "Its runs, timed or not, include those on the perfect crystal, and any on an element, but not those behind its hull of competing phases."]}}